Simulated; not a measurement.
{"what": "Decomposition of TaI4 in the gas", "formula": "TaI4", "about": "The first step by which one uncharged molecule falls into two, in the gas, which competes with atomic layer deposition. Routes of several steps, chains of radicals, reactions between molecules and those on surfaces weren't searched, and any of them can be far faster. The molecule is a precursor, a co-reactant or a possible by-product of a cycle that deposits a conductor, and may never have been made. Formulas show which atoms are joined, and no multiple bonds.", "method": {"program": "The DFT code, in Gaussian basis sets, with all electrons and scalar relativity (X2C), but for the values that are marked as in plane waves.", "search": "The learned potential OrbMol-v2 searched each species' shapes, conformers and spins. It also ranked the breaking of every bond outside a ring, and the usual eliminations, in which an atom or group moves through a ring of up to six to another that then leaves. It sought the saddles of up to six with low products. DFT followed the loss of each ligand from a metal, and what the potential found likeliest of the rest. Retro-ene steps, those that break two bonds of a ring, and most within one alkyl group weren't searched.", "structures": "The lowest few forms of each low spin, and the saddles, were relaxed in PBE0-D3(BJ), which also gave the harmonic vibrations. That used x2c-TZVPPall on C and H, and the energies' basis on other atoms.", "energies": "Single points on those structures, each with a search for lower electronic states, in x2c-TZVPPall (quadruple zeta from K on) with added diffuse functions, and with no counterpoise correction. Open shells are unrestricted, and so is a singlet where that lowers it. Each species has the spin that is lowest in ωB97M-V, which is the main method, and a saddle has the molecule's. ωB97M(2) is a double hybrid, which can fail badly for a partly filled d shell.", "CCSD(T)": "On restricted Hartree–Fock orbitals, in x2c-TZVPPall, plus MP2's change on going to x2c-QZVPPall with added diffuse functions. Hf to Hg instead have cc-pwCVTZ-PP and cc-pwCVQZ-PP, with core potentials. The valence is correlated, with any shells just under it. It isn't extrapolated to a complete basis.", "plane_waves": "Four functionals that are used on metals' surfaces are shown for comparison, and enter no rate. They are PAW single points on the same structures and spins, with 10 Å or more between periodic images, and cutoffs centred on 510 or 570 eV. RPBE has no dispersion, and optB88-vdW is close kin to rev-vdW-DF2, so their agreement shows little.", "thermal_terms": "An ideal gas of rigid rotors with unscaled harmonic vibrations, in one conformer. The entropy of modes under about 100 cm⁻¹ is damped by Grimme's formula. All the methods share these terms, and the spin–orbit shift.", "charges_and_bond_orders": "Intrinsic charges come from the DFT code's own form of intrinsic atomic orbitals, and bond orders are Wiberg–Mayer indices in similar orbitals.", "rates": "A channel with a saddle has transition-state theory's rate, with no tunnelling. One without is a rough ceiling, as no path was calculated: the equilibrium constant, times the rate at which its products would rejoin at every collision of hard spheres 5 Å across. That ceiling and kT/h cap every channel. A barrier to rejoining, a change of spin or the need to line up can make the real rate lower by powers of ten. Each is then slowed to 100 Pa of N2 by Lindemann and Hinshelwood's formula, with strong collisions and harmonic states. They're forward rates alone, and an error of 10 kJ/mol changes one 8-fold at 300 °C. The shared entropies' error can be tenfold too, and isn't in the spread."}, "check_against_measurements": "On 30 measured transition metals' bond enthalpies (nearly all to F, Cl or methyl, and none of them to Zr or Hf), ωB97M-V is off by a mean of 18 kJ/mol (4.8%), and passes the marks that were set beforehand. Those had too few cases like this molecule's fastest channel to check it. Against 5 measured rates of silanes' and aluminium alkyls' eliminations at high pressure, the rates were off by a mean factor of 18.1 in ωB97M-V, 19.8 in PBE0-D3(BJ) and 86.0 in r²SCAN-D4. As free-energy barriers, in ωB97M-V, 8 differences between them of over 0.2 eV (0.68 on average) were 29% off, and 100% had the right sign. So ωB97M-V missed our pass mark (tenfold, with differences under 50% off and 85% right in sign). No transition metal's rate was checked, nor the slowing at low pressure.", "searched": {"starts_of_the_molecule": 20, "channels_ranked_by_the_learned_potential": 2, "saddles_sought": 0, "saddles_that_it_found": 0}, "channels": [{"reaction": "TaI4 → TaI3 + I", "how": "a ligand leaves the metal", "products_less_the_molecule": {"enthalpy_at_298_K_kJ_per_mol": {"ωB97M-V": 279.9, "PBE0-D3(BJ)": 301.3, "r²SCAN-D4": 300.8, "ωB97M(2)": 308.2, "CCSD(T)": 302.4}, "agreement": "They agree on its sign, and span 28 kJ/mol, or 10% of ωB97M-V's.", "the_same_in_plane_waves": {"rev-vdW-DF2": 311.0, "r²SCAN+rVV10": 305.3, "optB88-vdW": 309.3, "RPBE": 273.1}, "spin–orbit_shift_within_those_kJ_per_mol (self-consistent two-component PBE0's)": -33.9, "PBE0-D3(BJ)_entropy_at_298_K_and_1_bar_J_per_mol_K": 149}, "ceiling_on_the_forward_rate_at_300_°C": {"log10_per_s_in_100_Pa_of_N2": {"ωB97M-V": -9.5, "PBE0-D3(BJ)": -11.2, "r²SCAN-D4": -11.2, "ωB97M(2)": -11.8, "CCSD(T)": -11.3}, "in_ωB97M-V": {"at_high_pressure": {"log10_per_s": -8.0, "Arrhenius_energy_kJ_per_mol": 281, "log10_of_the_prefactor_per_s": 17.6}, "log10_of_the_share_of_10_Pa_of_this_reactant_that_this_step_alone_would_split_at_equilibrium": -6.8}}}], "these_channels_together": {"conditions": "10 Pa of the vapour in 100 Pa of N2. In ωB97M-V at 300 °C the fastest is TaI4 → TaI3 + I, which has only a ceiling. It's for single molecules, with no oligomer counted.", "fastest_of_them_at_300_°C": "the same in every method", "log10_of_the_ceiling_on_the_forward_rate_per_s": {"100 °C": {"ωB97M-V": -22.1, "PBE0-D3(BJ)": -25.0, "r²SCAN-D4": -24.9, "ωB97M(2)": -25.9, "CCSD(T)": -25.1}, "200 °C": {"ωB97M-V": -14.4, "PBE0-D3(BJ)": -16.5, "r²SCAN-D4": -16.5, "ωB97M(2)": -17.2, "CCSD(T)": -16.6}, "300 °C": {"ωB97M-V": -9.5, "PBE0-D3(BJ)": -11.2, "r²SCAN-D4": -11.2, "ωB97M(2)": -11.8, "CCSD(T)": -11.3}, "400 °C": {"ωB97M-V": -6.2, "PBE0-D3(BJ)": -7.7, "r²SCAN-D4": -7.6, "ωB97M(2)": -8.1, "CCSD(T)": -7.7}}, "spread_across_methods_in_powers_of_ten": {"100 °C": 3.8, "200 °C": 2.8, "300 °C": 2.3, "400 °C": 1.9}, "°C_at_which_the_ceiling_on_the_forward_rate_reaches_0.01_per_s": {"ωB97M-V": 605, "PBE0-D3(BJ)": 675, "r²SCAN-D4": 675, "ωB97M(2)": 695, "CCSD(T)": 680}, "°C_at_which_TaI4 → TaI3 + I_alone_would_split_1%_of_10_Pa_of_its_reactant_at_equilibrium": {"ωB97M-V": 635, "PBE0-D3(BJ)": 700, "r²SCAN-D4": 700, "ωB97M(2)": 725, "CCSD(T)": 705}}, "species": [{"species": "TaI4", "spin_in_ωB97M-V": "doublet", "spins_relaxed_in_DFT": ["doublet"], "in_PBE0-D3(BJ)": {"ligands": [{"ligand": "I", "count": 4, "distances_Å": {"Ta–I": [2.612]}, "summed_bond_order": 1.16, "intrinsic_charge_e": -0.18}], "centre's_charge_e": {"intrinsic": 0.71, "Bader": 1.71}, "dipole_moment_D": 0.0, "highest_filled_level_eV": -5.51, "orbital_gap_eV": 2.07, "zero_point_energy_kJ_per_mol": 6.4, "entropy_at_298_K_J_per_mol_K": 441, "atoms_Å": "Ta 0.000 0.000 0.000; I 2.558 0.393 -0.359; I -0.589 -1.331 2.170; I -0.849 -1.412 -2.028; I -1.107 2.357 0.220"}}, {"species": "TaI3", "spin_in_ωB97M-V": "triplet", "spins_relaxed_in_DFT": ["singlet", "triplet"], "other_low_spins'_electronic_energies_over_it_kJ_per_mol": {"broken-symmetry singlet": {"ωB97M-V": 11.9, "PBE0-D3(BJ)": 19.5, "r²SCAN-D4": 11.2, "ωB97M(2)": 13.9}}, "in_PBE0-D3(BJ)": {"ligands": [{"ligand": "I", "count": 1, "distances_Å": {"Ta–I": [2.602]}, "summed_bond_order": 1.16, "intrinsic_charge_e": -0.2}, {"ligand": "I", "count": 2, "distances_Å": {"Ta–I": [2.623]}, "summed_bond_order": 1.11, "intrinsic_charge_e": -0.24}], "centre's_charge_e": {"intrinsic": 0.68, "Bader": 1.42}, "atoms_Å": "Ta 0.000 0.000 0.000; I 0.548 1.152 2.268; I -2.345 0.089 -1.170; I 1.713 -1.397 -1.410"}}, {"species": "I", "spin_in_ωB97M-V": "doublet"}], "relaxed_again_in_plane_waves": {"method": "From the same search, relaxed in rev-vdW-DF2 with the spin held, and with vibrations by finite differences. Its entropy is harmonic, at 1 bar, with softer modes raised to 50 cm⁻¹.", "species": [{"species": "TaI4", "in_rev-vdW-DF2": {"spin": "doublet", "entropy_at_298_K_J_per_mol_K": 455, "wavenumbers_cm⁻¹_(imaginary_as_negative)": "5 46 46 50 59 166 213 213 224"}}]}, "run_times": ["search over shapes, conformers and spins, with the learned potential OrbMol-v2, 2 runs (4 to 5 atoms): 18 to 22 s each on 4 vCPUs (AMD EPYC, Intel Xeon).", "rev-vdW-DF2 relaxations and vibrations in plane waves, in the DFT code (5 atoms): 2,049 s on 8 vCPUs (AMD EPYC).", "single points in four functionals in plane waves, in the DFT code, 4 runs (1 to 5 atoms): 196 to 448 s each on 8 vCPUs (AMD EPYC).", "PBE0-D3(BJ) relaxations and vibrations, in the DFT code, 2 runs (4 to 5 atoms): 2,223 to 4,755 s each on 8 vCPUs (AMD EPYC).", "single points in four functionals, with PBE0's charges and bond orders, in the DFT code, 3 runs (4 to 5 atoms): 242 to 398 s each on 8 vCPUs (AMD EPYC).", "survey of the ways to fall apart, with the learned potential OrbMol-v2 (5 atoms): 32 s on 4 vCPUs (AMD EPYC).", "PBE0 single points without and with spin–orbit coupling, in the DFT code (5 atoms): 93 s on 8 vCPUs (AMD EPYC).", "CCSD(T) in a triple-zeta basis, and MP2 in a quadruple-zeta one, in the DFT code, in which at least one calculation stopped for want of memory (5 atoms): 359 s on 16 vCPUs (AMD EPYC).", "CCSD(T) in a triple-zeta basis, and MP2 in a quadruple-zeta one, in the DFT code (5 atoms): 817 s on 32 vCPUs (AMD EPYC).", "PBE0 single points without and with spin–orbit coupling, in the DFT code, 2 runs (1 to 4 atoms): 5 to 123 s each on 4 vCPUs (AMD EPYC).", "CCSD(T) in a triple-zeta basis, and MP2 in a quadruple-zeta one, in the DFT code (4 atoms): 628 s on 16 vCPUs (AMD EPYC).", "PBE0-D3(BJ) relaxations and vibrations, in the DFT code (1 atoms): 8 s on 4 vCPUs (AMD EPYC).", "single points in four functionals, with PBE0's charges and bond orders, in the DFT code (1 atoms): 8 s on 4 vCPUs (AMD EPYC).", "CCSD(T) in a triple-zeta basis, and MP2 in a quadruple-zeta one, in the DFT code (1 atoms): 5 s on 4 vCPUs (AMD EPYC)."]}